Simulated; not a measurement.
{"formula": "TlUH2Br8", "space_group": "P-1", "property": "band gap", "method": {"name": "HSE06, without phonons or spin–orbit coupling", "program": "dft", "known_error": "We have no test on such magnets, and in our tests on four magnetic dioxides of actinides HSE06 missed the measured gap by 0.3 eV on average."}, "notes": ["The least direct gap is taken within one spin.", "Spin–orbit coupling, which is left out, splits a partly filled f shell, and may change this gap markedly.", "Coordinates of k are in the reciprocal axes of the conventional cell.", "The remaining notes are on the crystal's structure and ground state.", "A partly filled 5f shell has several states in r²SCAN, and a calculation can end in one that is up to 0.1 eV per atom above the lowest, with another gap and another ranking of the magnetic orders.", "The ground state's moments on uranium are the spins alone, without the orbital moments that spin–orbit coupling brings. The real moments on uranium, and their order, may be quite different, or they may vanish.", "r²SCAN puts the filled 5f levels of uranium too high and the empty ones too low, so the real gap may be much wider than r²SCAN's, as it was by 1.5 to 2 eV in our tests of three dioxides.", "r²SCAN+rVV10 can choose the wrong magnetic order, or give one to a crystal that really has none."], "caution": "The crystal's structure or ground state is in some doubt; see the notes after the results.", "values": {"band_gap_eV": 2.65, "gap_type": "between opposite spins", "valence_top_at": "zone-boundary point k = (0, 0.5, 0)", "conduction_bottom_at": "zone-boundary point k = (0, 0.5, 0.5)", "least_direct_gap_eV": 2.7, "least_direct_gap_at": "zone-boundary point k = (0.5, 0, 0.5)", "band_gap_with_spin_orbit_eV": null}, "structure": {"cell": {"a": 6.834, "b": 7.781, "c": 7.657, "alpha": 72.38, "beta": 87.46, "gamma": 85.59}, "sites": [["Tl", "1a", 0, 0, 0], ["U", "1g", 0, 0.5, 0.5], ["H", "2i", 0.3182, 0.3063, 0.1357], ["Br", "2i", 0.1815, 0.167, 0.5864], ["Br", "2i", 0.1789, 0.5835, 0.1608], ["Br", "2i", 0.2949, 0.6221, 0.6312], ["Br", "2i", 0.4038, 0.1318, 0.1313]], "relaxed_in": "r²SCAN+rVV10", "starting_structure": "a calculated one from the Alexandria database"}, "ground_state": {"method": "r²SCAN+rVV10", "program": "dft", "energy_above_hull_meV_per_atom": 10, "band_gap_eV": 1.52, "band_gap_with_spin_orbit_eV": 1.3, "magnetic_order": "ferromagnetic", "kind_of_order_is_decided_in_this_method": false}, "notes_on_the_results": {"notes": ["The valence top is in the minority spin, and the conduction bottom in the other.", "HSE06 with spin–orbit coupling isn't set up here for magnets. The change that the coupling makes in r²SCAN+rVV10 would leave a gap of 2.42 eV, but what it does to this partly filled shell there needn't hold in HSE06.", "The remaining notes are on the crystal's structure and ground state.", "The magnetic order is undecided, since the lowest states are too close to rank with confidence."]}, "run_times": {"this_property": ["HSE06 single point with band energies, 2 runs (12 atoms, 3×3×3 k-mesh, bands at 7 k-points, spin-polarised): 6.7 to 13 min each on 16 vCPUs (Intel Xeon).", "PBEsol+U single point, 2 runs (12 atoms, 8 k-points, spin-polarised): 24 to 26 s each on 4 vCPUs (Intel Xeon).", "PBEsol+U search for the lowest filling of the orbitals (12 atoms, 8 k-points, spin-polarised, light settings): 3.2 min on 4 vCPUs (Intel Xeon).", "Together these used 5.6 vCPU-hours."]}}